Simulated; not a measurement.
{"formula": "Mg2CdAs2", "space_group": "P3m1", "property": "Bader charges", "method": {"name": "r²SCAN, with Bader's analysis of the density", "program": "our DFT code", "known_error": "In our tests on over 100 crystals, our DFT code's and VASP's mean charges of an element differed by 0.01 e in the median, and by about 0.3 e at most, in perchlorates, where our DFT code's match a calculation with all the electrons."}, "notes": ["Sites are numbered by element in the order of the structure's list, and are given only where an element's atoms differ by 0.05 e or more.", "A Bader charge is not an oxidation state: in a salt it's usually smaller, and in an alloy it also counts how the atoms share the space.", "Our own script averages the atoms' charges, and gives any maximum of the density on a bond between two like atoms of a non-metal or metalloid to those atoms."], "values": {"mean_charges_e": {"Mg": 1.63, "Cd": 0.36, "As": -1.81}, "charges_of_unlike_sites_e": {"As1": -1.54, "As2": -2.09}, "mean_basin_volumes_Å3": {"Mg": 6.8, "Cd": 21.9, "As": 36.5}}, "structure": {"cell": {"a": 4.278, "c": 6.853}, "sites": [["Mg", "1a", 0, 0, 0], ["Mg", "1b", "1/3", "2/3", 0.3597], ["Cd", "1c", "2/3", "1/3", 0.7316], ["As", "1a", 0, 0, 0.5844], ["As", "1c", "2/3", "1/3", 0.1367]], "relaxed_in": "r²SCAN", "starting_structure": "a calculated one, made by putting other elements into a structure from the Materials Project or the Crystallography Open Database and relaxing it with the learned potential PET-OMat"}, "ground_state": {"method": "r²SCAN", "program": "our DFT code", "energy_above_hull_meV_per_atom": 34, "magnetic_order": "none"}, "notes_on_the_results": {"notes": ["The remaining notes are on the crystal's structure and ground state.", "At its size, the gap in r²SCAN is typically 20 to 40% too narrow, by our tests, and can be under half the real one."]}, "run_times": {"this_property": ["Our DFT code, r²SCAN single point with Bader charges (5 atoms, 450 k-points): 19 s on 4 vCPUs (Intel Xeon)."]}}